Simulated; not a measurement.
{"series": "Cu adatoms on Cu(111), with a solute in a quarter of its top layer", "what_changes": "the solute", "about": "These values are gathered from the members' own records, and the series may have further members that aren't given here. A pair of members is compared in the methods that have both. The methods disagree on it if two put it in opposite orders, each by more than any stated margin, and it's otherwise too close to tell if one is within that margin. Signs are counted likewise. A percentage is null where the mean size is within the margin. Agreement between methods doesn't show that they're right.", "quantities": [{"quantity": "barrier for hopping, in the easiest direction, in eV", "methods_and_checks": [{"for": ["none"], "about": "Plane-wave PAW in the DFT code. Sites and paths were searched on a learned potential that was corrected to each member's first method, and were converged in every semilocal one, while any hybrid's values are single points. A barrier for hopping is the highest saddle on the lowest route that was found from the adatom's lowest site to a copy of it, less that site's energy. On flat faces, mostly of metals, r²SCAN+rVV10's barriers have a median error of 26% against 87 measurements, which misses our mark of 20%."}, {"for": ["Mg", "Al", "Si", "Ti", "Cr", "Mn", "Co", "Ni", "Zn", "Ga", "Ge", "Zr", "Mo", "Ru", "Pd", "Ag", "In", "Sn", "Sb", "Ta", "W", "Ir", "Pt", "Au", "Pb", "Bi"], "about": "Plane-wave PAW in the DFT code. Sites and paths were searched on a learned potential that was corrected to each member's first method, and were converged in every semilocal one, while any hybrid's values are single points. A barrier for hopping is the highest saddle on the lowest route that was found from the adatom's lowest site to a copy of it, less that site's energy. On flat faces, mostly of metals, r²SCAN+rVV10's barriers have a median error of 26% against 87 measurements, which misses our mark of 20%. No strained, capped, alloyed or partly covered metal was among them."}], "members": [{"member": "none", "r²SCAN+rVV10": 0.058, "PBEsol": 0.059, "RPBE": 0.052}, {"member": "Mg", "r²SCAN+rVV10": 0.679, "PBEsol": 0.66, "RPBE": 0.503}, {"member": "Al", "r²SCAN+rVV10": 0.192, "PBEsol": 0.193, "RPBE": 0.082}, {"member": "Si", "r²SCAN+rVV10": 0.224, "PBEsol": 0.227, "RPBE": 0.244}, {"member": "Ti", "r²SCAN+rVV10": 0.503, "PBEsol": 0.45, "RPBE": 0.309}, {"member": "Cr", "PBEsol": 0.281, "r²SCAN+rVV10": 0.439, "RPBE": 0.235}, {"member": "Mn", "PBEsol": 0.253, "r²SCAN+rVV10": 0.411, "RPBE": 0.225}, {"member": "Co", "note": "Its own record lists a doubt.", "PBEsol": 0.191, "r²SCAN+rVV10": 0.006, "RPBE": 0.12}, {"member": "Ni", "r²SCAN+rVV10": 0.198, "PBEsol": 0.195, "RPBE": 0.182}, {"member": "Zn", "r²SCAN+rVV10": 0.205, "PBEsol": 0.211, "RPBE": 0.185}, {"member": "Ga", "r²SCAN+rVV10": 0.168, "PBEsol": 0.183, "RPBE": 0.147}, {"member": "Ge", "r²SCAN+rVV10": 0.108, "PBEsol": 0.124, "RPBE": 0.103}, {"member": "Zr", "r²SCAN+rVV10": 0.728, "PBEsol": 0.669, "RPBE": 0.521}, {"member": "Mo", "PBEsol": 0.21, "r²SCAN+rVV10": 0.345, "RPBE": 0.131}, {"member": "Ru", "note": "Its own record lists a doubt.", "PBEsol": 0.138, "r²SCAN+rVV10": 0.083, "RPBE": 0.165}, {"member": "Pd", "r²SCAN+rVV10": 0.186, "PBEsol": 0.162, "RPBE": 0.11}, {"member": "Ag", "r²SCAN+rVV10": 0.48, "PBEsol": 0.455, "RPBE": 0.396}, {"member": "In", "r²SCAN+rVV10": 0.49, "PBEsol": 0.494, "RPBE": 0.398}, {"member": "Sn", "r²SCAN+rVV10": 0.407, "PBEsol": 0.425, "RPBE": 0.337}, {"member": "Sb", "r²SCAN+rVV10": 0.262, "PBEsol": 0.307, "RPBE": 0.222}, {"member": "Ta", "r²SCAN+rVV10": 0.399, "PBEsol": 0.322, "RPBE": 0.164}, {"member": "W", "PBEsol": 0.091, "r²SCAN+rVV10": 0.148, "RPBE": 0.154}, {"member": "Ir", "r²SCAN+rVV10": 0.291, "PBEsol": 0.293, "RPBE": 0.331}, {"member": "Pt", "r²SCAN+rVV10": 0.108, "PBEsol": 0.114, "RPBE": 0.154}, {"member": "Au", "r²SCAN+rVV10": 0.284, "PBEsol": 0.271, "RPBE": 0.209}, {"member": "Pb", "r²SCAN+rVV10": 0.504, "PBEsol": 0.516, "RPBE": 0.432}, {"member": "Bi", "r²SCAN+rVV10": 0.406, "PBEsol": 0.44, "RPBE": 0.349}], "agreement": {"margin": 0.02, "all methods": {"on_each_member's_sign": {"agree": 26, "disagree": 0, "too_close_to_tell": 1}, "on_each_pair's_order": {"agree": 255, "disagree": 50, "too_close_to_tell": 46}}, "PBEsol against r²SCAN+rVV10": {"on_each_member's_sign": {"agree": 26, "disagree": 0, "too_close_to_tell": 1}, "on_each_pair's_order": {"agree": 289, "disagree": 20, "too_close_to_tell": 42}, "mean_difference": -0.014, "mean_absolute_difference_as_percent_of_the_mean_size": 14.2, "mean_absolute_difference_in_changes_between_members_as_percent_of_their_mean_size": 33.0}, "RPBE against r²SCAN+rVV10": {"on_each_member's_sign": {"agree": 26, "disagree": 0, "too_close_to_tell": 1}, "on_each_pair's_order": {"agree": 268, "disagree": 35, "too_close_to_tell": 48}, "mean_difference": -0.0686, "mean_absolute_difference_as_percent_of_the_mean_size": 29.7, "mean_absolute_difference_in_changes_between_members_as_percent_of_their_mean_size": 51.9}}}, {"quantity": "adsorption energy, in eV", "methods_and_checks": ["Plane-wave PAW in the DFT code. Sites and paths were searched on a learned potential that was corrected to each member's first method, and were converged in every semilocal one, while any hybrid's values are single points. An adsorption energy is from the clean slab and the free atom, and is negative where the atom binds. Against 26 measured adsorption energies of metal atoms, nearly all on metals, r²SCAN+rVV10's median error is 26% (0.53 eV; always guessing the measured median gives 15%), and it binds too strongly in 21. That misses our mark of 10%."], "members": [{"member": "none", "r²SCAN+rVV10": -3.188, "PBEsol": -3.116, "RPBE": -2.338}, {"member": "Mg", "r²SCAN+rVV10": -3.414, "PBEsol": -3.377, "RPBE": -2.569}, {"member": "Al", "r²SCAN+rVV10": -3.188, "PBEsol": -3.153, "RPBE": -2.342}, {"member": "Si", "r²SCAN+rVV10": -3.078, "PBEsol": -3.067, "RPBE": -2.31}, {"member": "Ti", "r²SCAN+rVV10": -3.383, "PBEsol": -3.297, "RPBE": -2.472}, {"member": "Cr", "PBEsol": -3.246, "r²SCAN+rVV10": -3.36, "RPBE": -2.427}, {"member": "Mn", "PBEsol": -3.262, "r²SCAN+rVV10": -3.342, "RPBE": -2.427}, {"member": "Co", "note": "Its own record lists a doubt.", "PBEsol": -3.237, "r²SCAN+rVV10": -3.274, "RPBE": -2.462}, {"member": "Ni", "r²SCAN+rVV10": -3.265, "PBEsol": -3.197, "RPBE": -2.399}, {"member": "Zn", "r²SCAN+rVV10": -3.115, "PBEsol": -3.068, "RPBE": -2.275}, {"member": "Ga", "r²SCAN+rVV10": -3.044, "PBEsol": -3.013, "RPBE": -2.229}, {"member": "Ge", "r²SCAN+rVV10": -2.871, "PBEsol": -2.866, "RPBE": -2.101}, {"member": "Zr", "r²SCAN+rVV10": -3.653, "PBEsol": -3.561, "RPBE": -2.66}, {"member": "Mo", "PBEsol": -3.271, "r²SCAN+rVV10": -3.423, "RPBE": -2.457}, {"member": "Ru", "note": "Its own record lists a doubt.", "PBEsol": -3.238, "r²SCAN+rVV10": -3.235, "RPBE": -2.446}, {"member": "Pd", "r²SCAN+rVV10": -3.142, "PBEsol": -3.065, "RPBE": -2.245}, {"member": "Ag", "r²SCAN+rVV10": -3.348, "PBEsol": -3.244, "RPBE": -2.44}, {"member": "In", "r²SCAN+rVV10": -3.348, "PBEsol": -3.287, "RPBE": -2.43}, {"member": "Sn", "r²SCAN+rVV10": -3.149, "PBEsol": -3.101, "RPBE": -2.25}, {"member": "Sb", "r²SCAN+rVV10": -2.784, "PBEsol": -2.762, "RPBE": -1.935}, {"member": "Ta", "r²SCAN+rVV10": -3.375, "PBEsol": -3.275, "RPBE": -2.469}, {"member": "W", "PBEsol": -3.261, "r²SCAN+rVV10": -3.379, "RPBE": -2.53}, {"member": "Ir", "r²SCAN+rVV10": -3.333, "PBEsol": -3.272, "RPBE": -2.514}, {"member": "Pt", "r²SCAN+rVV10": -3.121, "PBEsol": -3.062, "RPBE": -2.29}, {"member": "Au", "r²SCAN+rVV10": -3.135, "PBEsol": -3.056, "RPBE": -2.243}, {"member": "Pb", "r²SCAN+rVV10": -3.198, "PBEsol": -3.164, "RPBE": -2.309}, {"member": "Bi", "r²SCAN+rVV10": -2.964, "PBEsol": -2.942, "RPBE": -2.105}], "agreement": {"margin": 0.02, "all methods": {"on_each_member's_sign": {"agree": 27, "disagree": 0}, "on_each_pair's_order": {"agree": 280, "disagree": 22, "too_close_to_tell": 49}}, "PBEsol against r²SCAN+rVV10": {"on_each_member's_sign": {"agree": 27, "disagree": 0}, "on_each_pair's_order": {"agree": 298, "disagree": 4, "too_close_to_tell": 49}, "mean_difference": 0.0611, "mean_absolute_difference_as_percent_of_the_mean_size": 1.9, "mean_absolute_difference_in_changes_between_members_as_percent_of_their_mean_size": 20.9}, "RPBE against r²SCAN+rVV10": {"on_each_member's_sign": {"agree": 27, "disagree": 0}, "on_each_pair's_order": {"agree": 289, "disagree": 18, "too_close_to_tell": 44}, "mean_difference": 0.868, "mean_absolute_difference_as_percent_of_the_mean_size": 26.9, "mean_absolute_difference_in_changes_between_members_as_percent_of_their_mean_size": 30.7}}}, {"quantity": "barrier for exchange with a surface atom, in eV", "methods_and_checks": ["Plane-wave PAW in the DFT code. Sites and paths were searched on a learned potential that was corrected to each member's first method, and were converged in every semilocal one, while any hybrid's values are single points. In an exchange the adatom takes a surface atom's place, and that atom becomes the adatom. On flat faces, mostly of metals, r²SCAN+rVV10's barriers have a median error of 26% against 87 measurements, which misses our mark of 20%. No strained, capped, alloyed or partly covered metal was among them."], "members": [{"member": "Mg", "r²SCAN+rVV10": 0.918, "PBEsol": 0.908, "RPBE": 0.644}, {"member": "Ti", "r²SCAN+rVV10": 0.723, "PBEsol": 0.783, "RPBE": 0.575}, {"member": "Zr", "r²SCAN+rVV10": 0.775, "PBEsol": 0.728, "RPBE": 0.514}, {"member": "Mo", "PBEsol": 0.584, "r²SCAN+rVV10": 0.555, "RPBE": 0.499}, {"member": "Ag", "r²SCAN+rVV10": 1.045, "PBEsol": 1.084, "RPBE": 0.875}, {"member": "In", "r²SCAN+rVV10": 0.859, "PBEsol": 0.869, "RPBE": 0.7}, {"member": "Sn", "r²SCAN+rVV10": 0.983, "PBEsol": 0.981, "RPBE": 0.82}, {"member": "Sb", "r²SCAN+rVV10": 0.735, "PBEsol": 0.782, "RPBE": 0.564}, {"member": "Ta", "r²SCAN+rVV10": 0.433, "PBEsol": 0.449, "RPBE": 0.34}, {"member": "W", "PBEsol": 0.461, "r²SCAN+rVV10": 0.514, "RPBE": 0.576}, {"member": "Pb", "r²SCAN+rVV10": 0.951, "PBEsol": 0.991, "RPBE": 0.767}, {"member": "Bi", "r²SCAN+rVV10": 0.705, "PBEsol": 0.769, "RPBE": 0.605}], "agreement": {"margin": 0.02, "all methods": {"on_each_member's_sign": {"agree": 12, "disagree": 0}, "on_each_pair's_order": {"agree": 52, "disagree": 7, "too_close_to_tell": 7}}, "PBEsol against r²SCAN+rVV10": {"on_each_member's_sign": {"agree": 12, "disagree": 0}, "on_each_pair's_order": {"agree": 58, "disagree": 3, "too_close_to_tell": 5}, "mean_difference": 0.0161, "mean_absolute_difference_as_percent_of_the_mean_size": 4.5, "mean_absolute_difference_in_changes_between_members_as_percent_of_their_mean_size": 19.4}, "RPBE against r²SCAN+rVV10": {"on_each_member's_sign": {"agree": 12, "disagree": 0}, "on_each_pair's_order": {"agree": 54, "disagree": 7, "too_close_to_tell": 5}, "mean_difference": -0.143, "mean_absolute_difference_as_percent_of_the_mean_size": 20.0, "mean_absolute_difference_in_changes_between_members_as_percent_of_their_mean_size": 43.3}}}]}